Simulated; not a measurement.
{"formula": "SrAu3Ge", "space_group": "P4/nmm", "property": "barrier to an atom's migration", "of": {"atom": "Sr", "mechanism": "vacancy", "path": "the easiest"}, "method": {"name": "r²SCAN in a supercell, on paths from nudged elastic bands in the learned potential PET-MAD", "program": "The DFT code, with UPET 0.3.1 and ASE 3.30 for the paths", "known_error": "For vacancies in eight pure metals in our tests, plain r²SCAN missed measured barriers by 0.12 eV on average."}, "notes": ["The barrier is the least energy, above the lowest form of one isolated vacancy, at which the hops that were found join into an endless path. The energy to make the vacancy, its binding to other defects, and zero-point motion are left out.", "The supercell has 80 atoms and repeats every 12.6 Å, with the crystal's lattice held. The vacancy is neutral, since the crystal is a metal.", "The potential's own figures and the size corrections come from structures that the learned potential PET-MAD relaxed and DFT didn't. The potential was trained on r²SCAN.", "Each energy has its own size correction, for the strain between the defect and its periodic copies, which the potential finds in a cell of 320 atoms.", "The search follows a limited number of forms and hops, and can miss a lower path.", "Fixed settings of the search for hops, unless a run says otherwise: BFGS relaxes the defect's forms to 0.015 eV/Å or for 150 steps, whichever comes first. Each hop is first relaxed halfway along, in up to 5 of the roomiest ways past the atoms in between. Only hops that may bear on a barrier, and a few more, get a band, by one of those ways. Another way gets one only if its middle lies below that band's top, so a lower way can be missed. A band starts with 5 to 9 images between its ends, and has springs of 1 eV/Å² and the improved tangent. FIRE moves it to 0.3 eV/Å or for 25 steps, and then, with its top image climbing and looser limits for the others, to 0.04 eV/Å or for 80 steps. A band that passes a resting place is split there. A top image that hasn't settled is then moved on its own, by BFGS. A hop is given up if its ends relax to other places, if over 0.12 eV/Å is left on its top image, or if an atom jumps over 2.2 Å between images. In a larger cell BFGS relaxes each form and saddle to 0.01 eV/Å or for 110 steps, with a saddle kept from moving along its unstable mode, or along its band if none is found. It counts as lost there if its fastest atom's distance to one of its 4 nearest neighbours changes by over 0.3 Å. Any band still running 120 minutes into the search is stopped, and so is any relaxation at 180 minutes.", "Fixed settings of the denser bands in PET-MAD: up to 12 hops that still have no saddle, and may decide the easiest path or the barrier that was asked for, get such bands from two starts, and keep the lower. Those have 7 to 35 images between their ends, whatever number the run has set, and springs of 5 eV/Å². FIRE moves them whole for up to 250 steps, and only then do their top images climb, by BFGS. They are given up 220 minutes into the search, and in this potential the search's other two limits on time are 180 minutes longer than usual.", "Fixed settings of DFT's correction of a hop: it takes up to 10 quasi-Newton steps, which start from the potential's force constants and move no atom over 0.2 Å. They end once the next is predicted to change the energy by under 0.02 eV, or 0.06 after the last that is allowed, and that change is added. A saddle whose first forces reach 0.15 eV/Å (rms) is also tested by a step off it, if any step is left.", "The values leave out spin–orbit coupling."], "caution": "Some of these results are doubtful; see the notes after them.", "values": {"barrier_eV": 1.38, "path_crosses_the_crystal": "along c", "hops_calculated_in_DFT": [{"between": "two Sr sites", "length_Å": 5.57, "direction": "along c", "saddle_above_the_lowest_form_eV": 1.38}], "neighbours_of_the_moving_atom": {"at_the_limiting_saddle": "4 Au at 3.01 Å and 4 Ge at 3.34 Å", "nearest_other_atom_there": "Au at 3.60 Å", "nearest_Au_there_had_they_not_moved": "2.23 Å", "nearest_Au_when_it_is_on_its_lattice_site": "12 at 3.30 to 3.57 Å"}, "size_correction_in_the_barrier_eV": 0.14, "by_the_learned_potential_alone": {"barrier_eV": 1.55, "energies_along_the_limiting_hop_without_size_correction_eV": [0.0, 0.17, 0.53, 0.93, 1.29, 1.41, 1.27, 0.93, 0.54, 0.17, 0.0], "limiting_hop_bows_by_Å": 0.0}}, "structure": {"origin_choice": 2, "cell": {"a": 6.306, "c": 5.568}, "sites": [["Sr", "2a", 0.75, 0.25, 0], ["Au", "2c", 0.25, 0.25, 0.1756], ["Au", "4e", 0, 0, 0.5], ["Ge", "2c", 0.25, 0.25, 0.7309]], "relaxed_in": "r²SCAN", "starting_structure": "a measured one from the Crystallography Open Database"}, "ground_state": {"method": "r²SCAN", "program": "dft", "energy_above_hull_meV_per_atom": 0, "magnetic_order": "none"}, "notes_on_the_results": {"notes": ["For the vacancy, DFT's energy is that of a structure which the potential relaxed and DFT didn't, since DFT's forces on it were already small. Only hops between Sr's own sites were tried, though in an alloy a path through another element's may be lower.", "On the potential's vacancy and saddle, r²SCAN found forces of 0.05 eV/Å (rms). Relaxing the saddle in r²SCAN moved atoms by up to 0.10 Å. That took 1 step for the saddle.", "Of 4 candidate hops, the potential has a finished band for 2. The search dropped 1 of the 4 beforehand, for lying over about 5 eV halfway or for sliding to another resting place. With no correction for the cell's size, it has the limiting hop's top at 1.41 eV. The lowest hop that this calculation left to the potential is one of 4.46 Å along ⟨110⟩, with its top at 2.20 eV. Those with no finished band include one of 7.13 Å along ⟨112⟩, whose roughly relaxed middle lies at 3.54 eV.", "Joining hops into one network in all three directions takes 1.94 eV, by a calculation that rests partly on structures which only the potential relaxed.", "In the supercell the potential has 1.41 eV for the saddle that limits its own easiest path, and on the same structures, with no atom moved, a second potential, PET-OMat, has 1.36 eV."]}, "run_times": {"this_property": ["The learned potential PET-MAD, relaxations and nudged elastic bands for a vacancy's hops, then single points of the smaller cell in PET-OMat (79 atoms, at least 2 paths, minima and saddles relaxed again with 319 atoms): 2.7 min on 16 vCPUs (AMD EPYC).", "The learned potential PET-MAD, finite-difference Hessian to precondition DFT's steps, 2 runs (79 atoms): 1.7 min each on 4 vCPUs (AMD EPYC).", "r²SCAN single point, 3 runs (79 atoms, 32 k-points): 72 to 95 s each on 16 vCPUs (AMD EPYC), summing to 4.2 min.", "Together these used 2.1 vCPU-hours."]}}